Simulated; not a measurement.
{"formula": "Rb2NbCl6", "space_group": "I4/mmm", "property": "electric field gradients and quadrupole couplings", "method": {"name": "r²SCAN+rVV10", "program": "dft", "known_error": "In our tests on 74 crystals, none a known magnet or with a U, 83 quadrupole couplings lay typically 10% from the measured ones, but small ones can be far off, and in four salts with nearly degenerate d orbitals Fe's Mössbauer splittings were mostly 1.6 to 3 times too large."}, "notes": ["The gradients are for atoms at rest. Vzz is the tensor's principal value of largest size. A coupling is the size of eQVzz/h, for the isotope's tabulated quadrupole moment Q (Stone, IAEA, INDC(NDS)-0833, 2021). A site's number counts its element's sites in the structure's order.", "The gradients are those of the magnetic state, whose order, uneven filling of the orbitals or slight distortion can give a site a gradient or an asymmetry that the structure's symmetry forbids. Where it makes a site's atoms differ, the largest is given. An NQR line leaves out the hyperfine field of that order, which would split it.", "The remaining notes are on the crystal's structure and ground state.", "Without a U, the gap in r²SCAN+rVV10 of a compound with moments on an open d shell can be several times too narrow.", "r²SCAN+rVV10 can choose the wrong magnetic order, or give one to a crystal that really has none."], "structure": {"cell": {"a": 7.217, "c": 9.487}, "sites": [["Rb", "4d", 0, 0.5, 0.25], ["Nb", "2a", 0, 0, 0], ["Cl", "4e", 0, 0, 0.2507], ["Cl", "8h", 0.2393, 0.2393, 0]], "relaxed_in": "r²SCAN+rVV10", "starting_structure": "a calculated one from the Materials Project"}, "values": {"sites": {"Rb": {"Vzz_1e21_V_per_m2": -0.83, "asymmetry": 0.0, "isotope": "87Rb", "quadrupole_coupling_size_MHz": 2.66, "highest_NQR_line_MHz": 1.33}, "Nb": {"Vzz_1e21_V_per_m2": 11.4, "asymmetry": 0.0, "isotope": "93Nb", "quadrupole_coupling_size_MHz": 88.5, "highest_NQR_line_MHz": 14.7}, "Cl1": {"Vzz_1e21_V_per_m2": 5.15, "asymmetry": 0.0, "Vzz_axis": "along c (towards a neighbouring Nb)", "isotope": "35Cl", "quadrupole_coupling_size_MHz": 10.2, "highest_NQR_line_MHz": 5.08}, "Cl2": {"Vzz_1e21_V_per_m2": 7.18, "asymmetry": 0.56, "Vzz_axis": "at right angles to c (towards a neighbouring Nb)", "isotope": "35Cl", "quadrupole_coupling_size_MHz": 14.2, "highest_NQR_line_MHz": 7.45}}}, "ground_state": {"method": "r²SCAN+rVV10", "program": "dft", "energy_above_hull_meV_per_atom": 0, "magnetic_order": "antiferromagnetic"}, "notes_on_the_results": {"notes": ["By Löwdin's projections, Cl1's p orbital along the axis of Vzz holds 1.73 electrons, and the two across it 1.85 each on average; Cl2's p orbital along the axis of Vzz holds 1.74 electrons, and the two across it 1.89 each on average. These counts move charge from anions to cations, so they compare only between sites with like neighbours, and to about 0.03 electron. In our tests an imbalance of under 0.2 electron followed the gradient poorly."]}, "run_times": {"this_property": ["r²SCAN+rVV10 single point with electric field gradients (18 atoms, 72 k-points, spin-polarised): 19 s on 16 vCPUs (AMD EPYC).", "r²SCAN+rVV10 single point (18 atoms, 72 k-points, spin-polarised): 23 s on 16 vCPUs (AMD EPYC).", "Together these used 11 vCPU-minutes."]}}